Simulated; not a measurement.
{"formula": "Rb2N2F", "space_group": "C2/m", "property": "refractive index and optical absorption", "method": {"name": "r²SCAN by independent particles, moved to HSE06's gap, without excitons, local fields, phonons or spin–orbit coupling", "program": "dft", "known_error": "We have no test on magnets, and in our tests on 54 other crystals with direct gaps over 1.2 eV, it missed the refractive index measured below the gap by 3% on average."}, "notes": ["The onsets share the error of HSE06's gap. We have no test on such magnets, and in our tests on 44 magnetic insulators of 3d metals HSE06 missed the measured gap by 0.7 eV on average.", "The remaining notes are on the crystal's structure and ground state.", "r²SCAN can choose the wrong magnetic order, or give one to a crystal that really has none."], "caution": "Some of these results are doubtful; see the notes after them.", "structure": {"cell": {"a": 7.4, "b": 4.063, "c": 7.895, "beta": 112.97}, "sites": [["Rb", "4i", 0.2474, 0, 0.7869], ["N", "4i", 0.4509, 0, 0.5427], ["F", "2a", 0, 0, 0]], "relaxed_in": "r²SCAN", "starting_structure": "a calculated one from the Alexandria database"}, "values": {"refractive_index_at_long_wavelengths": 2.24, "electronic_permittivity": 5.46, "refractive_index_at_589_nm": 1.98, "refractive_index_at_589_nm_by_polarisation": {"at 25° from a": 0.8, "perpendicular to the ab plane": 1.61, "at 25° from b": 3.64}, "birefringence_at_long_wavelengths": 1.565, "birefringence_at_589_nm": 2.839, "abbe_number": null, "onset_of_direct_absorption_at_1_per_μm_eV": 1.64, "onset_above_band_gap_eV": 0.32, "onset_of_direct_absorption_at_10_per_μm_eV": 1.64, "direct_absorption_at_589_nm_per_μm": 46, "efficiency_of_an_ideal_solar_cell_0.5_μm_thick_by_direct_absorption_percent": 22.4}, "ground_state": {"method": "r²SCAN", "program": "dft", "energy_above_hull_meV_per_atom": null, "magnetic_order": "antiferromagnetic"}, "notes_on_the_results": {"notes": ["Every transition is moved up by 1.28 eV, which makes the least direct gap 1.64 eV, as in HSE06. The band gap in HSE06 is 1.32 eV, and without phonons nothing is absorbed between the two.", "The transition across r²SCAN's least direct gap is weak: its Kane energy 2|p|²/m is 0.39 eV, as a mean over polarisations. No transition at that point up to 3.0 eV higher has a mean Kane energy of 1 eV. But absorption is strong just above that gap, so the transition across the least direct gap doesn't describe the edge.", "Some polarisation reaches 1 per μm at 1.64 eV, and at 2.08 eV all of them do, a spread of 0.44 eV. The first polarisation lies at 6° from a and the last perpendicular to the ab plane, 90° apart.", "Up to 9 eV, the mean ε₂, smoothed by 0.1 eV, has peaks of 19 at 1.8 eV, 1.9 at 5.0 eV and 0.31 at 7.6 eV.", "Light of 589 nm lies above the direct gap, so the index there is the real part of a complex one, which we haven't tested and which can change fast with the wavelength. The mean index doesn't rise from 656 nm to 486, where it is 2.68 and 0.70, so it has no Abbe number.", "The mean indices, the absorption, its onsets and the efficiency are from n and k averaged over the three principal polarisations, whose permittivities are the eigenvalues of the complex tensor. The electronic permittivity is the mean of those eigenvalues in the static limit, and so needn't be the mean index squared. At 589 nm the three polarisations have indices of 0.79, 1.61 and 3.55, and coefficients 4πk/λ of 93, 1.3 and 44 per μm. The principal polarisations aren't all linear here, so their indices differ from those of linear ones, which give the birefringence. The onsets that are given for single polarisations are for linear ones, which needn't be these. Where the polarisations differ much, a real film or powder can be far from their mean, depending on its grains' size and orientation. For the first polarisation, ε₁ is negative, and a flat face would reflect 86% of the light, so the coefficient says how fast light dies away inside the crystal, and not how much of a beam is absorbed. Strong transitions at lower photon energies push at least one polarisation's ε₁ near or below zero there. Local fields and those transitions' lifetimes would move and weaken that resonance, so the values at this wavelength are only rough.", "Sunlight (AM1.5G) offers 35.4 mA/cm² above the band gap of 1.32 eV, of which a film 500 nm thick on a mirror, with no reflection at its front, absorbs 24.0 by direct transitions. With only the radiative loss of a perfect absorber with that gap, a film's efficiency would be 22.4%. With so indirect a gap a real film also absorbs with a phonon's help, as silicon does, and could be far more efficient. That is as uncertain as the absorption near the edge.", "At photon energies where a polarisation has a negative ε₁ and an ε₂ under 0.05, it reflects light and hardly absorbs it, so its k counts as zero in the absorption, the onsets and the efficiency.", "The shift exceeds the gap that it corrects, so the strength of the absorption near the edge is uncertain. Where that absorption is strong, the index is uncertain too, even at long wavelengths. In a magnet one shift for all transitions is crude, and those within an ion's own shell, which colour many such crystals, are missing. Its magnetic order, with its orbitals, has less symmetry than the given structure, and so adds to any difference between polarisations. Domains, or warmth, would average that part out. Local fields, which are strong in a molecule or a molecular ion, would lower the index most along its bonds, and can halve the birefringence.", "The remaining notes are on the crystal's structure and ground state.", "In its magnetic order, a distortion strains the crystal by up to 0.6%, which is averaged out in the structure that is given.", "In r²SCAN, a gap as narrow as this crystal's is often half the real one, or less."]}, "run_times": {"this_property": ["HSE06 single point with band energies (10 atoms, 40 k-points, bands at 7 k-points, spin-polarised): 44 s on 16 vCPUs (Intel Xeon).", "r²SCAN single point with independent-particle optics (10 atoms, 432 k-points, 77 bands, k·p interpolation between the k-points, spin-polarised): 2.1 min on 16 vCPUs (Intel Xeon).", "r²SCAN single point with independent-particle optics (10 atoms, 432 k-points, 1 k-point for the optics, 13 empty bands, spin-polarised): 32 s on 16 vCPUs (Intel Xeon).", "Together these used 53 vCPU-minutes."]}}